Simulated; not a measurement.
{"formula": "TiFe", "space_group": "Pm-3m", "property": "the elastic constants, and the bulk, shear and Young's moduli", "method": {"name": "small strains, starting from the crystal as relaxed in r²SCAN", "program": "our DFT code", "run_in": "r²SCAN", "as_run": ["Our DFT code strained the relaxed crystal, in r²SCAN."], "in_general": "The cell is strained slightly along each independent direction, its atoms are relaxed, and the elastic constants are read from the stresses, in the ground state's own method and magnetic order. The moduli are Hill's means for a dense polycrystal at 0 K. They say how a perfect crystal gives at first, and nothing of when it yields or breaks. Our DFT code, VASP or ABINIT gives the forces and stresses, and our own scripts fit the constants to them. Outside our DFT code they also relax the atoms, and they correct VASP's stress for its cutoff."}, "notes": ["Our DFT code strained the relaxed crystal, in r²SCAN."], "values": {"bulk_modulus_in_GPa": 207, "shear_modulus_in_GPa": 117, "Young's_modulus_in_GPa": 295}, "structure": {"cell": {"a": 2.938}, "sites": [["Ti", "1a", 0, 0, 0], ["Fe", "1b", 0.5, 0.5, 0.5]], "relaxed_in": "r²SCAN", "starting_structure": "a measured one from the Crystallography Open Database"}, "notes_on_the_results": {"notes": ["Elastic constants in GPa (atoms relaxed under strains of about 2%): C₁₁ = 426, C₁₂ = 97.3, C₄₄ = 93.1.", "A polycrystal, by Hill's mean: bulk modulus 207 GPa, shear modulus 117 GPa, Young's modulus 295 GPa, Poisson's ratio 0.26."]}, "run_times": {"this_calculation": ["Our DFT code, r²SCAN relaxation in a fixed cell for the elastic constants, 2 runs (2 atoms, 28×28×28 k-mesh, 1 step): 10 to 44 s each on 16 vCPUs."]}}